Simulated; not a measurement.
{"formula": "Sr3O2(AsO4)", "space_group": "Cmc2_1", "property": "altermagnetism and spin splitting", "method": {"name": "r²SCAN", "program": "dft", "known_error": "Its classing of a given order agreed with a second analysis for all 137 antiferromagnets in our tests, so it is as sure as the calculated order and structure."}, "notes": ["The remaining notes are on the crystal's structure and ground state.", "Where the moments lie on non-metals, the gap in r²SCAN can be far narrower than a hybrid functional's.", "r²SCAN can choose the wrong magnetic order, or give one to a crystal that really has none."], "caution": "The crystal's structure or ground state is in some doubt; see the notes after the results.", "structure": {"cell": {"a": 9.915, "b": 12.426, "c": 5.418}, "sites": [["Sr", "4a", 0, 0.1035, 0], ["Sr", "8b", 0.1947, 0.3915, 0.0338], ["As", "4a", 0, 0.3057, 0.5755], ["O", "4a", 0, 0.2945, 0.2637], ["O", "4a", 0, 0.4353, 0.6765], ["O", "8b", 0.1375, 0.2453, 0.7011], ["O", "8b", 0.1619, 0.009, 0.2688]], "relaxed_in": "r²SCAN", "starting_structure": "a calculated one from the Alexandria database"}, "values": {"is_altermagnet": false, "largest_spin_moment_within_a_sphere_μB": 0.46, "best_other_order_less_best_altermagnet_meV_per_magnetic_atom": -4.0}, "ground_state": {"method": "r²SCAN", "program": "dft", "energy_above_hull_meV_per_atom": 83, "magnetic_order": "antiferromagnetic"}, "notes_on_the_results": {"notes": ["In the calculated order, spins are opposed in half of the O4–O4 pairs at 2.72 Å and in none at 3.21 Å. An element's sites are numbered as they come in the structure. The real crystal's pattern can be another.", "It isn't an altermagnet, since a translation takes one spin's atoms to the other's, which makes the two spins' bands the same at every k-point. Of the orders that were searched, the best altermagnet lies 4 meV per magnetic atom higher. That compares the best order of each sort on the structure and k-points of the search's rougher runs, and so leaves out what each gains by relaxing.", "The remaining notes are on the crystal's structure and ground state.", "In its magnetic order, a distortion strains the crystal by up to 0.4% and shifts atoms by up to 0.08 Å, which is averaged out in the structure that is given."]}}